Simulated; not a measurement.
{"formula": "ZrRh4Zn2Al", "space_group": "P4/mmm", "property": "optical response and colour of a metal", "method": {"name": "r²SCAN", "program": "dft", "known_error": "In our tests on 21 metals, its reflectance near 633 nm missed the measured one by 4 percentage points in the median, but by 19 to 28 in copper, TiN and AuAl₂, and in an earlier test by 38 in VN."}, "notes": ["The spectrum is that of independent particles, without local fields or spin–orbit coupling. The free electrons' damping isn't calculated, but taken as 0.1 eV. The transitions between bands are smeared by 0.1 eV, and their lifetimes, which would smooth peaks and dips, are left out.", "A reflectance is a flat surface's at normal incidence, and the colour is that of its mirror reflection in daylight. They and ε are means over polarisations. The film is free-standing and has that mean ε, and the sunlight is AM1.5G. The sphere is far smaller than the wavelength, and a value for a range is a mean over photon energy. The dip is the lowest clear local minimum from 390 to 750 nm, and its place is only rough.", "The lowest plasmon is taken as the first energy at which ε₁ rises through zero with an ε₂ under 2, or under 5 if that zero is sharp. The strongest peak of energy loss can lie far higher. Over 8 eV ε₁ often grazes zero, so the plasmon can be many eV wide, and another zero could have counted. Its energy hasn't been tested against measurement."], "values": {"unscreened_plasma_energy_of_free_electrons_eV": 4.04, "least_unscreened_plasma_energy_over_polarisations_eV": 3.94, "polarisation_of_plasmon_and_onset": "none, as they are those of the mean ε", "lowest_plasmon_eV": 16.95, "interband_onset_eV": null, "reflectance_percent": {"450 nm": 50, "550 nm": 53, "633 nm": 48, "650 nm": 48}, "permittivity_at_633_nm": {"ε1": 8.9, "ε2": 19}, "dip_in_reflectance": {"wavelength_nm": 660, "reflectance_percent": 48}, "interband_ε2": {"0.5 eV": 26, "0.75 eV": 26, "1 eV": 24, "1.25 eV": 25, "1.5 eV": 24, "2 eV": 20, "3 eV": 17, "5 eV": 9.3}, "colour_CIELAB": {"L*": 77, "a*": -3, "b*": 2, "C*": 3}, "sunlight_absorbed_by_an_opaque_piece_percent": 47, "daylight_through_a_10_nm_film_percent": 21, "width_of_hyperbolic_range_eV": 0.0, "absorption_of_a_small_sphere_in_water_um2_per_um3": {"400 to 700 nm": 12, "700 to 1350 nm": 5.2}, "mean_interband_ε2_from_800_to_2500_nm": 25}, "structure": {"cell": {"a": 4.293, "c": 6.189}, "sites": [["Zr", "1a", 0, 0, 0], ["Rh", "4i", 0, 0.5, 0.2642], ["Zn", "1b", 0, 0, 0.5], ["Zn", "1c", 0.5, 0.5, 0], ["Al", "1d", 0.5, 0.5, 0.5]], "relaxed_in": "r²SCAN", "starting_structure": "a calculated one from the Open Quantum Materials Database"}, "ground_state": {"method": "r²SCAN", "program": "dft", "energy_above_hull_meV_per_atom": 0, "magnetic_order": "none"}, "notes_on_the_results": {"notes": ["The free electrons' plasma energy is 4.04 eV (3.9 across c and 4.2 along c). The mean ε₁ first rises through zero at 0.82 eV, but with an ε₂ of 29 that is too damped to count as a plasmon. The lowest zero that is sharp, or has little loss, is the plasmon at 16.95 eV.", "The mean ε₂ of the transitions between bands is already over 1 at 0.3 eV, the lowest energy that is looked at, so no onset is given. A clear window, in which it stays under 1 just above the plasmon, is looked for only where the plasmon lies under 5 eV.", "At 633 nm, depending on the polarisation, it reflects 51% across c and 43% along c, a contrast of 8 points.", "The absorption of a small sphere of it in water has no strong, clear peak between 0.5 and 5 eV, but rises to 49 μm² per μm³ by 5 eV. The sphere's plasmon needs ε₁ near −3.5 and a small ε₂.", "From 2.68 eV to 3.63 eV, ε₁ is negative for one polarisation and positive for another, and that is the widest of several such stretches. But to count as hyperbolic it has to be larger in size than ε₂ in both, and no such range is 0.05 eV wide. Within that stretch it comes nearest at 2.84 eV, where ε is 4.3 + 17i across c and −3.2 + 20i along c."]}, "run_times": {"this_property": ["r²SCAN single point with independent-particle optics (8 atoms, 490 k-points, 61 empty bands): 24 min on 4 vCPUs (AMD EPYC)."]}}